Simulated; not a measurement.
{"formula": "SrGa2Sb2", "space_group": "R-3m", "property": "Mössbauer parameters", "of": {"nucleus": "121Sb"}, "method": {"name": "r²SCAN+rVV10", "program": "dft", "known_error": "In our tests its isomer shifts missed 16 measured ones by 0.5 mm/s on average, and its quadrupole couplings missed 83 measured ones of various elements, three of them Sb's, by 10% in the median."}, "notes": ["The parameters are for atoms at rest. Velocities are for the γ ray of 37.13 keV. The coupling is eQVzz, for the ground level's tabulated quadrupole moment Q of −543 mb (Stone, IAEA, INDC(NDS)-0833, 2021).", "The isomer shift is against InSb, from the density at the nucleus by a straight line that is fitted to the measured shifts of 16 sites. In our tests that line put InSb itself at +0.47 mm/s, and not at zero. How well it ranks similar crystals hasn't been tested.", "Spin–orbit coupling is left out, which can move the gradients at and beside Sb. In our tests it moved some heavy elements' by next to nothing, and Bi's in Bi₂Se₃ by over half."], "caution": "The crystal's structure or ground state is in some doubt; see the notes after the results.", "values": {"sites": {"Sb": {"isomer_shift_mm_per_s": 0.97, "quadrupole_coupling_mm_per_s": 5.99, "Vzz_1e21_V_per_m2": -13.7, "asymmetry": 0, "Vzz_axis": "along c"}}}, "structure": {"cell": {"a": 4.351, "c": 26.609}, "sites": [["Sr", "3a", 0, 0, 0], ["Ga", "6c", 0, 0, 0.4544], ["Sb", "6c", 0, 0, 0.2505]], "relaxed_in": "r²SCAN+rVV10", "starting_structure": "a calculated one, made by putting other elements into a structure from the Materials Project or the Crystallography Open Database and relaxing it with the learned potential PET-OMat"}, "ground_state": {"method": "r²SCAN+rVV10", "program": "dft", "energy_above_hull_meV_per_atom": 12, "magnetic_order": "none"}, "notes_on_the_results": {"notes": ["By Löwdin's projections, Sb's valence shell holds 1.42 s and 3.61 p electrons, of which the p orbital along the axis of Vzz holds 1.33 electrons, and the two across it 1.14 each on average. These counts move charge from anions to cations, so they compare only between sites with like neighbours, and to about 0.03 electron. In our tests an imbalance of under 0.2 electron followed the gradient poorly. In a few test crystals an s electron was worth about −19 mm/s of shift, and a p electron +1.", "The remaining notes are on the crystal's structure and ground state.", "The crystal lies 12 meV per atom above another structure of this formula, one built by analogy with a form of SrGa₂As₂, in space group P2/m.", "The ground state's bands, in r²SCAN+rVV10, touch or overlap only slightly, and that functional can close a real gap."]}, "run_times": {"this_property": ["r²SCAN+rVV10 single point with electric field gradients (5 atoms, 3,200 k-points): 11 s on 16 vCPUs (AMD EPYC).", "r²SCAN+rVV10 single point with electric field gradients (5 atoms, 1,350 k-points): 17 s on 4 vCPUs (AMD EPYC).", "r²SCAN+rVV10 single point (5 atoms, 722 k-points): 22 s on 4 vCPUs (AMD EPYC).", "Together these used 5.5 vCPU-minutes."]}}